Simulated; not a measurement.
{"material": "amorphous SiO₂/largely crystalline HfO₂ with an oxide layer of 50% Nb and 50% W", "family": "dipole layers between amorphous silica and largely crystalline hafnia", "design": {"dopant": "W", "codopant": "Nb", "share": 50}, "added_cations_1e14_per_cm2": {"Nb": 3.63, "W": 3.63}, "method": "Learned potentials made this structure. NEP89 quenched the two films, and PET-MAD relaxed them, and then, with every mass set to 25 u, melted the middle of the stack at 5000 K, held it at 3200 K for 4.5 ps, cooled it to 1400 K in 9 ps and then to 100 K, and relaxed it. r²SCAN at 500 eV (PAW, Γ point, dipole correction) then relaxed it for up to 12 steps, towards 0.12 eV/Å. Atoms tagged 0 stayed where the potentials put them, and those tagged 2 moved as one body. The undoped stacks' and crystalline oxides' values were calculated beforehand in the DFT code, with the same PAW files. A threshold shift is the vacuum step of a blank, which is the same stack with a layer of HfO₂, less this stack's.", "check_against_measurements": "This method missed its check: for six elements, differences between mean shifts were 0.32 V off, where 0.25 was allowed and predicting no change gives 0.44. That supports a large change's direction, and not its size. The other quantities are unchecked. No measured shift was compared for Nb. No measured shift was compared for W.", "limits": "There is no silicon channel, gate metal or fixed charge, and the layer was put at the interface by hand. The potentials have no explicit long-range electrostatics. PET-MAD's energies favour large dipoles more than r²SCAN's do, so it probably exaggerates differences between layers. The slab's free faces can set its gap. The melt's height is fixed by an assumed volume for each oxide, which the added thickness mostly repeats.", "note": "This is one small glass. Its step scatters from glass to glass by 0.6 to 1.2 V, depending on the layer, so only the mean of many is a prediction. A state's shares are as the DFT code divides it among the atoms, and another division would give other shares.", "zero_of_the_shifts": "The blank only adds HfO₂ to HfO₂, which should shift nothing, yet its vacuum step lies 0.26 ± 0.05 V from that of the stack with no layer, for an unknown cause. So the zero of these shifts is unsure by about that much, and those from the blank were mostly more negative than the measured ones. This layer's mean shift is negative from the blank and positive from the stack with no layer, so the calculation doesn't show which way it moves a threshold.", "threshold_shift_of_all_cells_V": {"mean": -0.251, "standard_error": 0.067, "cells": 125, "mean_from_the_stack_with_no_layer": 0.015}, "r2SCAN": {"vacuum_step_hafnia_less_silica_eV": -0.469, "slab_gap_eV": 2.48, "highest_filled_state_shares": {"O": 0.95, "Si": 0.0, "Hf": 0.05, "W": 0.0, "Nb": 0.0}, "lowest_empty_state_shares": {"O": 0.37, "Si": 0.02, "Hf": 0.0, "W": 0.49, "Nb": 0.12}, "threshold_shift_V": -1.124, "largest_force_left_eV_per_angstrom": 0.668, "dopants": {"Nb": {"effective_coordination_number": 4.54, "oxygen_bond_angstrom": 1.905, "share_of_its_oxygens_on_Si": 0.28, "share_of_its_oxygens_on_Hf": 0.28}, "W": {"effective_coordination_number": 4.81, "oxygen_bond_angstrom": 1.855, "share_of_its_oxygens_on_Si": 0.15, "share_of_its_oxygens_on_Hf": 0.4}}, "Si_O_Si_bridges": 44, "oxygens_on_one_Si": 8, "O_O_bonds": 0}, "structure_from_the_learned_potentials": {"cell_angstrom": [10.5, 10.5, 30.0], "elements": "O O O Si O O Si O O Si Si Si O O Si Si O Si O Si O Si Si Si O O Si O Si O O O Si Si O O Si O O Si O O Si O O O O O O O O O O Si O Si Si O O Si O O O O O O O O Si O O O O O O O Hf Hf Hf Hf Hf Hf O Hf O Hf O O O O Hf O Hf O O O Hf O O Hf O O O O O O Hf Hf O O O O Hf Hf O O O O O O O O O O Hf O O O O O Hf Hf Hf Hf O Hf O Hf O O O O O Hf O O O O O O W Nb O O W Nb O O Nb O O O W O Nb O O O W O O O O O", "tags": "100100001000001110111101111100100010100001000010111100110001100001110101211222212111111212221122221122111111212121212111212221212211222212121221111111111111111111111111111111", "positions_angstrom": [[0.846, 10.445, 12.617], [1.394, 6.51, 7.281], [8.62, 4.161, 5.023], [0.281, 6.738, 11.029], [8.257, 10.079, 8.563], [5.277, 7.773, 5.495], [3.845, 8.242, 6.063], [9.301, 0.424, 6.462], [5.084, 8.097, 10.205], [4.896, 7.31, 8.774], [1.675, 0.043, 8.649], [8.517, 4.153, 8.151], [9.757, 8.275, 7.195], [2.667, 0.768, 7.612], [8.31, 9.351, 9.992], [6.639, 1.151, 10.874], [5.166, 0.999, 11.516], [6.628, 7.547, 6.349], [6.609, 6.128, 11.299], [1.569, 1.342, 12.996], [3.918, 2.341, 9.673], [5.093, 6.61, 10.969], [4.367, 3.67, 6.066], [3.767, 6.305, 13.786], [9.774, 9.571, 10.649], [4.11, 4.789, 14.219], [8.0, 6.333, 10.468], [9.236, 6.588, 11.478], [2.022, 5.938, 5.898], [6.277, 7.185, 7.916], [7.951, 7.798, 9.761], [3.202, 4.806, 5.932], [3.911, 0.792, 6.601], [8.727, 9.536, 7.113], [6.48, 2.112, 9.535], [3.847, 7.892, 7.667], [0.776, 9.591, 11.257], [3.892, 2.138, 5.643], [4.679, 3.568, 7.655], [0.535, 7.675, 8.001], [0.061, 2.708, 6.192], [7.638, 1.883, 11.92], [7.195, 4.681, 5.694], [7.486, 8.92, 6.281], [1.434, 8.998, 8.245], [0.747, 5.16, 5.181], [1.58, 0.003, 16.701], [3.81, 9.864, 5.821], [0.242, 6.918, 9.423], [7.186, 10.144, 10.805], [4.132, 6.535, 12.236], [2.681, 1.746, 11.918], [7.202, 4.192, 7.232], [10.064, 4.243, 5.843], [4.548, 5.897, 9.569], [4.891, 3.551, 13.565], [5.148, 2.332, 8.584], [7.341, 6.294, 5.632], [0.371, 0.977, 8.448], [4.061, 2.155, 11.264], [1.842, 10.329, 10.254], [2.702, 7.331, 5.309], [9.688, 4.899, 7.294], [8.979, 2.593, 8.268], [5.714, 4.137, 5.216], [1.095, 8.021, 11.602], [4.632, 3.535, 11.956], [8.261, 5.041, 9.498], [9.943, 1.676, 7.316], [6.461, 3.731, 13.952], [5.21, 1.019, 7.597], [2.308, 6.721, 14.21], [9.948, 0.965, 24.977], [9.891, 6.004, 13.942], [6.621, 7.067, 20.834], [1.199, 3.358, 22.961], [2.951, 4.775, 23.442], [1.199, 2.112, 24.548], [8.205, 7.357, 24.552], [6.383, 2.097, 18.214], [6.451, 4.776, 23.441], [7.566, 9.422, 17.695], [0.894, 10.352, 19.182], [8.365, 3.658, 20.814], [0.695, 8.181, 15.436], [1.206, 8.729, 20.728], [5.059, 1.935, 19.995], [8.21, 8.606, 22.969], [2.521, 2.332, 16.905], [1.2, 5.886, 23.161], [9.952, 10.021, 23.454], [1.202, 8.607, 22.968], [1.113, 3.826, 20.807], [9.882, 7.492, 20.55], [9.955, 8.654, 24.931], [2.95, 8.655, 24.925], [8.2, 2.11, 24.547], [2.948, 3.408, 24.917], [2.036, 1.353, 14.495], [9.954, 6.236, 18.907], [9.949, 3.406, 24.922], [4.7, 0.637, 23.158], [2.415, 7.205, 20.98], [6.06, 0.052, 18.538], [6.524, 4.356, 21.374], [3.407, 0.355, 18.556], [4.346, 7.432, 21.064], [4.762, 3.807, 20.626], [4.702, 5.89, 23.153], [8.347, 9.848, 19.514], [6.448, 3.407, 24.912], [7.959, 0.89, 17.177], [2.948, 10.024, 23.451], [4.833, 10.388, 20.174], [2.955, 6.213, 24.97], [6.414, 9.834, 21.356], [8.202, 0.633, 23.162], [9.923, 4.825, 21.405], [10.027, 9.98, 21.357], [4.687, 8.499, 19.51], [2.95, 0.967, 24.973], [5.272, 6.76, 17.362], [1.198, 0.635, 23.164], [4.698, 3.363, 22.958], [6.45, 10.024, 23.45], [3.009, 9.839, 21.253], [6.452, 6.213, 24.969], [2.959, 4.376, 21.367], [8.206, 3.358, 22.96], [8.203, 5.886, 23.158], [8.074, 8.42, 20.883], [9.644, 0.832, 19.765], [4.699, 2.113, 24.542], [4.703, 7.359, 24.548], [9.951, 6.211, 24.974], [9.952, 4.773, 23.446], [7.844, 7.519, 18.492], [1.202, 7.358, 24.553], [8.302, 5.082, 19.322], [6.453, 8.655, 24.922], [5.107, 1.978, 16.654], [4.701, 8.612, 22.966], [6.448, 0.966, 24.971], [6.426, 6.028, 19.021], [4.118, 9.993, 15.643], [4.733, 7.302, 14.667], [4.625, 5.766, 19.996], [9.491, 3.401, 14.742], [10.369, 6.019, 16.848], [1.271, 4.435, 14.509], [1.966, 1.306, 18.282], [7.981, 2.741, 13.55], [4.485, 2.096, 14.089], [0.879, 5.33, 11.727], [0.855, 8.917, 17.069], [0.675, 6.225, 15.201], [5.859, 4.017, 18.786], [9.61, 9.317, 17.116], [3.722, 1.264, 15.63], [0.797, 4.9, 19.195], [8.224, 1.352, 14.742], [10.113, 2.38, 20.898], [0.084, 4.304, 13.094], [7.899, 3.375, 17.053], [9.076, 2.231, 16.419], [0.487, 2.561, 12.676], [7.945, 2.085, 19.64], [2.917, 8.126, 16.874], [4.634, 8.073, 16.311], [0.937, 7.878, 18.597], [2.082, 2.389, 19.698], [8.89, 4.127, 12.444], [10.389, 1.853, 17.866], [6.265, 8.912, 16.29]]}, "structure_after_r2SCAN": {"cell_angstrom": [10.5, 10.5, 30.0], "elements": "O O O Si O O Si O O Si Si Si O O Si Si O Si O Si O Si Si Si O O Si O Si O O O Si Si O O Si O O Si O O Si O O O O O O O O O O Si O Si Si O O Si O O O O O O O O Si O O O O O O O Hf Hf Hf Hf Hf Hf O Hf O Hf O O O O Hf O Hf O O O Hf O O Hf O O O O O O Hf Hf O O O O Hf Hf O O O O O O O O O O Hf O O O O O Hf Hf Hf Hf O Hf O Hf O O O O O Hf O O O O O O W Nb O O W Nb O O Nb O O O W O Nb O O O W O O O O O", "tags": "100100001000001110111101111100100010100001000010111100110001100001110101211222212111111212221122221122111111212121212111212221212211222212121221111111111111111111111111111111", "positions_angstrom": [[0.693, 10.762, 12.578], [1.394, 6.51, 7.281], [8.62, 4.161, 5.023], [0.326, 6.874, 11.102], [8.257, 10.079, 8.563], [5.277, 7.773, 5.495], [3.845, 8.242, 6.063], [9.301, 0.424, 6.462], [5.166, 8.203, 10.127], [4.896, 7.31, 8.774], [1.675, 0.043, 8.649], [8.517, 4.153, 8.151], [9.757, 8.275, 7.195], [2.667, 0.768, 7.612], [8.28, 9.431, 10.022], [6.769, 1.339, 10.901], [5.38, 1.371, 11.714], [6.628, 7.547, 6.349], [6.655, 6.202, 11.289], [1.676, 1.462, 13.087], [3.97, 2.334, 9.727], [5.17, 6.789, 11.004], [4.367, 3.67, 6.066], [3.894, 6.735, 13.871], [9.73, 9.707, 10.667], [4.248, 5.208, 14.253], [8.049, 6.386, 10.461], [9.272, 6.652, 11.474], [2.022, 5.938, 5.898], [6.277, 7.185, 7.916], [7.969, 7.868, 9.786], [3.202, 4.806, 5.932], [3.911, 0.792, 6.601], [8.727, 9.536, 7.113], [6.513, 2.194, 9.504], [3.847, 7.892, 7.667], [0.717, 9.778, 11.296], [3.892, 2.138, 5.643], [4.679, 3.568, 7.655], [0.535, 7.675, 8.001], [0.061, 2.708, 6.192], [7.89, 2.047, 11.84], [7.195, 4.681, 5.694], [7.486, 8.92, 6.281], [1.434, 8.998, 8.245], [0.747, 5.16, 5.181], [1.46, 0.396, 17.079], [3.81, 9.864, 5.821], [0.314, 6.975, 9.473], [7.167, 10.281, 10.808], [4.323, 6.955, 12.336], [2.822, 1.629, 11.981], [7.202, 4.192, 7.232], [10.064, 4.243, 5.843], [4.531, 5.983, 9.68], [4.862, 3.892, 13.559], [5.148, 2.332, 8.584], [7.341, 6.294, 5.632], [0.371, 0.977, 8.448], [4.108, 2.3, 11.338], [1.826, 10.388, 10.255], [2.702, 7.331, 5.309], [9.688, 4.899, 7.294], [8.979, 2.593, 8.268], [5.714, 4.137, 5.216], [1.036, 8.22, 11.676], [4.386, 3.784, 11.996], [8.276, 5.085, 9.482], [9.943, 1.676, 7.316], [6.49, 3.977, 13.647], [5.21, 1.019, 7.597], [2.392, 7.167, 14.127], [9.883, 1.775, 25.169], [9.971, 6.405, 14.039], [6.592, 7.851, 21.0], [1.134, 4.168, 23.153], [2.886, 5.586, 23.634], [1.134, 2.923, 24.741], [8.14, 8.168, 24.744], [6.318, 2.791, 18.387], [6.386, 5.587, 23.634], [7.469, 10.052, 17.804], [0.907, 11.279, 19.617], [8.321, 4.406, 20.999], [0.706, 8.867, 15.215], [1.166, 9.528, 20.949], [5.001, 2.668, 20.16], [8.145, 9.417, 23.162], [2.333, 2.788, 16.841], [1.136, 6.696, 23.354], [9.887, 10.832, 23.647], [1.137, 9.418, 23.161], [1.055, 4.621, 20.948], [9.82, 8.247, 20.742], [9.89, 9.464, 25.123], [2.885, 9.466, 25.117], [8.135, 2.921, 24.739], [2.884, 4.218, 25.109], [2.142, 1.284, 14.58], [9.876, 7.095, 19.059], [9.884, 4.217, 25.114], [4.635, 1.448, 23.35], [2.377, 8.012, 21.206], [6.016, 0.729, 18.73], [6.471, 5.138, 21.533], [3.357, 1.142, 18.744], [4.314, 8.145, 21.271], [4.697, 4.538, 20.82], [4.637, 6.7, 23.346], [8.354, 10.5, 19.586], [6.383, 4.217, 25.105], [7.845, 1.51, 17.279], [2.883, 10.834, 23.643], [4.782, 11.128, 20.371], [2.89, 7.023, 25.162], [6.392, 10.627, 21.529], [8.137, 1.444, 23.355], [9.862, 5.572, 21.606], [9.874, 10.733, 21.557], [4.58, 9.243, 19.724], [2.885, 1.778, 25.165], [5.168, 7.339, 17.618], [1.133, 1.446, 23.356], [4.633, 4.174, 23.15], [6.385, 10.835, 23.642], [2.939, 10.672, 21.455], [6.387, 7.024, 25.161], [2.894, 5.136, 21.553], [8.141, 4.168, 23.153], [8.138, 6.697, 23.35], [8.031, 9.222, 21.098], [9.542, 1.563, 19.959], [4.634, 2.923, 24.735], [4.638, 8.17, 24.74], [9.886, 7.022, 25.166], [9.887, 5.583, 23.638], [7.811, 8.153, 18.598], [1.137, 8.169, 24.745], [8.296, 5.8, 19.499], [6.388, 9.466, 25.114], [5.034, 2.582, 16.83], [4.636, 9.422, 23.158], [6.383, 1.777, 25.163], [6.416, 6.705, 19.246], [4.074, 10.45, 16.067], [4.769, 7.717, 14.854], [4.586, 6.492, 20.196], [9.558, 3.8, 14.806], [10.615, 7.108, 16.967], [1.352, 4.967, 14.828], [1.866, 1.995, 18.442], [8.079, 3.037, 13.445], [4.414, 2.536, 14.269], [1.0, 5.586, 11.923], [0.719, 9.32, 17.056], [0.775, 6.958, 15.183], [5.824, 4.715, 18.961], [9.49, 9.788, 17.081], [3.686, 1.74, 15.846], [0.682, 5.732, 19.375], [8.244, 1.826, 14.818], [10.093, 3.153, 21.011], [0.273, 4.613, 13.402], [7.864, 4.01, 17.116], [8.992, 2.79, 16.53], [0.896, 2.941, 12.962], [7.876, 2.813, 19.816], [2.732, 8.407, 16.813], [4.536, 8.557, 16.474], [0.868, 8.739, 18.813], [2.058, 3.339, 19.612], [9.149, 4.318, 12.487], [10.289, 2.443, 17.989], [6.209, 9.37, 16.451]]}, "run_times": ["melt and quench of 2 cells with the learned potential PET-MAD, 64 runs (174 atoms): 2,181 to 5,642 s each on 4 vCPUs (AMD EPYC, Intel Xeon).", "r²SCAN relaxation, 128 runs (174 atoms): 111 to 949 s each on 16 vCPUs (AMD EPYC, Intel Xeon).", "HSE06 single point, 4 runs (174 atoms): 442 to 530 s each on 16 vCPUs (AMD EPYC)."]}